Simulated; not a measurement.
{"formula": "BaAg2Bi2O6", "space_group": "C2/m", "property": "orbital make-up of the electronic states", "method": {"name": "r²SCAN, with Löwdin's projections of the states", "program": "our DFT code", "known_error": "In our tests on 61 crystals, our DFT code and VASP agreed within 0.05 eV on a centre and 1 point on a share nine times in ten, but another choice of orbitals often changes a share by 10 to 60% of itself, and typically moves a centre by 0.1 eV, or by 0.3 for an early metal's d and 0.7 for a metal's p."}, "notes": ["Our DFT code projects the states on free atoms' orbitals, made orthogonal by Löwdin's method, and our own script averages over energy, so counts and shares are approximate.", "A shell's centre is the mean energy of the middle 80% of its filled states, over all its element's atoms, and its marks are the means around their 10% and 90% points. Its count includes its share of the bonds, so a formally empty shell has one too.", "What a shell has below the lowest energy that is counted, as in the 2s bands of N, O and F, is left out, so its count can be short.", "Energies are from the Fermi level, and states are counted down to −12 eV, or −17 for Ba 5p and Bi 6s. A shell may have gaps between its marks, so its centre is a mean and needn't be a level. Weight in a distant band can pull a mark far out, and the centre too.", "Densities of states are of both spins, and are converged to about 5%, except beside narrow peaks and in dips. Those at the Fermi level are averaged over about 0.1 eV, so beside a steep edge they take in its tail.", "The rest of the states lies in shells that aren't named, such as most elements' outer s, or in no orbital, as between the atoms. Most metals' empty p shells aren't projected on, so their neighbours' counts and shares take in part of that weight.", "The empty d shell of Ba is projected on for the shares, and not for the counts.", "The d shell of Ba is wide enough to take in part of the neighbours' states, so its weight at the Fermi level can be too high.", "These states are calculated without spin–orbit coupling, which would split Ba 5p and Bi 6p.", "The remaining notes are on the crystal's structure and ground state.", "r²SCAN puts Cu's and Ag's filled d levels too high, so such a compound's gap is typically 0.8 to 1.5 eV too narrow, and can close."], "values": {"filled_shells": {"Ag 4d": {"electrons_per_atom": 9.7, "centre_eV": -3.12, "lower_mark_eV": -4.8, "upper_mark_eV": -1.6}, "Ba 5p": {"electrons_per_atom": 5.9, "centre_eV": -11.94, "lower_mark_eV": -12.0, "upper_mark_eV": -11.1}, "Bi 6s": {"electrons_per_atom": 1.5, "centre_eV": -9.36, "lower_mark_eV": -11.0, "upper_mark_eV": -1.8}, "Bi 6p": {"electrons_per_atom": 1.2, "centre_eV": -4.74, "lower_mark_eV": -5.8, "upper_mark_eV": -2.8}, "O 2p": {"electrons_per_atom": 5.0, "centre_eV": -3.26, "lower_mark_eV": -6.0, "upper_mark_eV": -1.4}}, "states_at_the_fermi_level_per_eV_per_atom": 0.043, "mean_states_per_eV_per_atom_in_ranges_from_the_fermi_level": {"−1.5 to 0 eV": 0.28, "−0.3 to 0 eV": 0.1, "0 to 0.3 eV": 0.12, "0 to 1.5 eV": 0.12}, "shares_at_the_fermi_level_percent": {"O 2p": 63, "Bi 6s": 22, "Ag 4d": 4, "Bi 6p": 2, "Ba 5d": 2, "the rest": 6}, "states_at_the_fermi_level_per_eV_per_atom_of_its_element": {"Ag 4d": 0.009, "Ba 5d": 0.01, "Bi 6s": 0.052, "Bi 6p": 0.006, "O 2p": 0.05}}, "structure": {"cell": {"a": 6.459, "b": 10.771, "c": 6.985, "beta": 113.98}, "sites": [["Ag", "4g", 0, 0.1988, 0], ["Ba", "2c", 0, 0, 0.5], ["Bi", "4h", 0, 0.3406, 0.5], ["O", "4i", 0.4515, 0, 0.669], ["O", "8j", 0.1246, 0.1951, 0.3209]], "relaxed_in": "r²SCAN", "starting_structure": "a calculated one from the Alexandria database"}, "ground_state": {"method": "r²SCAN", "program": "our DFT code", "energy_above_hull_meV_per_atom": 156, "magnetic_order": "none"}, "notes_on_the_results": {"notes": ["Within 1.5 eV of the Fermi level the density of states, per eV and atom and averaged over about 0.1 eV, is highest (0.89) at the lower end of that range. Within 1.5 eV of the Fermi level it is lowest (0.000) at the upper end of that range.", "The remaining notes are on the crystal's structure and ground state.", "The crystal's relaxation began in space group P-1 with 11 atoms in the primitive cell, and ended within 0.03 Å of the higher symmetry of space group C2/m."]}, "run_times": {"this_property": ["Our DFT code, r²SCAN single point with density of states, 2 runs (11 atoms, 294 k-points, 1,859-point k-mesh for the density of states): 64 to 71 s each on 16 vCPUs (AMD EPYC).", "Of these, the runs added for the analysis of the shells (methods run: r²SCAN) used 17 vCPU-minutes.", "Of these, the runs added for the analysis of the Fermi level (methods run: r²SCAN) used 19 vCPU-minutes.", "A calculation may also rest on runs that weren't added for it."]}}